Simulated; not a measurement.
{"property": "capture of carriers at a defect's level", "host": "β-Si₃N₄", "formula": "Si3N4", "space_group": "P6_3/m", "defect": "Ti on a site of Si next to an interstitial H", "symbol": "Ti_Si–H_i", "level": "(0/-1)", "method": "Every value is calculated by DFT, and not measured, in our plane-wave PAW DFT code. Each is under its method's name: the screened hybrid HSE06; DD-r²SCAN, which is r²SCAN with a share of 1/ε∞ = 0.248 of unscreened exact exchange; the middle-range hybrid HISS; or plain r²SCAN, whose gap is too narrow. The cell has 168 sites, on r²SCAN's lattice, with one mean-value k-point and smooth cutoffs centred on 480 eV (HSE06 and HISS) and 510 eV (DD-r²SCAN and r²SCAN). Each charge's start came from a search of many sites, shapes and spins in r²SCAN and HSE06, on an earlier build. HSE06 relaxed those starts. To find two states that a downhill path joins, one charge's structure is then given the other charge and relaxed. Each method relaxed both states at those spins, and followed each along the line through the minima, with closed shells kept unpolarised. Lower electronic states were searched for at both minima's structures, and not at the other points. The points take a looser SCF tolerance than the default, which moved a test's energy by under 0.2 meV. Where the carrier leaves its orbital on the defect, the difference of the two curves is extended as a straight line. Levels have Kumagai and Oba's correction (Phys. Rev. B 89, 195205), and count from that method's own band edges. The ions beyond the cell are added, as a second vibration that a point charge displaces, to the relaxation energies, Huang–Rhys factors, light, barriers and cross-sections. Cross-sections follow Alkauskas, Yan and Van de Walle (Phys. Rev. B 90, 075202), on each method's anharmonic curves. All take HSE06's electron–phonon coupling with the bands within 26 meV of the edge, uncorrected for the cell's charge, and a point charge's Sommerfeld factor at HSE06's harmonic mean mass. That analysis is by our own code. There is no spin–orbit coupling, dispersion term, vibrational entropy or narrowing of the gap by vibrations.", "lab_check": {"result": "This kind missed most of the marks that were set before it was compared with measurements. Only its levels passed. The figures are HSE06's, mostly for Si, Ge and GaN, and no gate oxide or silicon nitride was checked.", "levels": "Passed in HSE06 and DD-r²SCAN, and missed in the other two. 55 of 57 were found, and missed by 0.13 eV on average (10% of the gap), and by up to 0.67. DD-r²SCAN's missed by 0.13, HISS's by 0.18 and r²SCAN's by 0.28. Differences within a host missed by 0.14 eV, which is 90% of their mean size, though those over 0.2 eV had the right sign in 93% of pairs. The only three in oxides (Ga₂O₃ and ZnO) were all about 0.4 eV too shallow (34 to 71% of their depth). HSE06's gaps of GaN and AlN are 8% too narrow, and the other hybrids' 5 to 16% too wide. Oxides' gaps may be further off.", "relaxation_energies": "Missed. 20 were too large by 0.17 eV on average (53% of the measured mean), as an offset and not a factor, and the other hybrids' were larger still. In GaN about 0.07 eV of that comes from how the measured ones are defined. Changes within a host were good to 28%, and those over 0.1 eV had the right sign in 96% of pairs. Ten phonon energies were 37% too low, largely as they leave out the ions beyond the cell.", "light": "Missed. All 16 energies were too low, by 0.45 eV on average (17%; DD-r²SCAN's missed by 12% and HISS's by 11%) and by up to 1.3 in ZnO, though changes over 0.2 eV within a host all had the right sign. Ten widths in GaN were within 11% on average, but their order was unreliable.", "cross_sections": "Missed badly. 30 of 44 got a value. The 16 that release under three times their relaxation energy were off by a median factor of 10, and by up to 10⁵. The other 14 were off by a median factor of about 6,000, and by up to 10¹⁰ or more, nearly all too low, as were all 7 at attractive centres.", "barriers": "Missed. The cross-sections' own had a value for only 11, which missed by 0.02 eV on average, or as much as their size. Of the 16 classical barriers on the curves, 8 were under 0.1 eV, and the rest were 0.12 to 2.3 eV. So a high barrier or a small cross-section here doesn't show that the real capture is slow."}, "known_error": "A random sample, of 69 levels of 25 defects, was repeated in HSE06 in a cell about twice as large, at one k-point. In gaps over 2 eV the levels moved by 0.3% of the gap on average, the relaxation energies by 1.5% of their mean and the barriers by 5% of theirs. In narrower gaps those were 1.3%, 7% and 27%, the last mostly in a few cases. Cross-sections typically moved under twofold, but at worst by over 10⁵ (in Ge). By the later, fuller set of those repeats, about one in nine distances between the minima, and one in seven Huang–Rhys factors, moved by 10% or more. Searching 26 crossings in all coordinates changed their barriers by about 20% of their mean, and lowered 5 by over 0.1 eV. In a small cell, VASP's HSE06 repeated 172 sums of the two relaxation energies to 0.3% of their mean in the wider gaps, and to 0.5% in the narrower. In one more it ended in another electronic state, and was 55% higher. A barrier that rests on an extended curve is rough. Searching 61 defects again, with three times the random moves, found a lower state at 7 of their 183 stable charges (4%).", "definitions": "Q is the mass-weighted distance along the straight line from the higher charge's minimum (x = 0) to the lower's (x = 1). A charge's relaxation energy is its energy at the other's structure above its own minimum. Its phonon energy is from the cell's curvature along Q about that minimum, and its Huang–Rhys factor counts the phonons in its relaxation. A barrier on the curves is the least classical energy at which the two states meet, with the carrier at its band's edge. Tunnelling or a crossing off the line can make a real activation energy far lower, and a repulsive centre's field adds to it. Marcus's is (released − λ)²/4λ, for the mean relaxation energy λ, where the two are within twofold. A capture is inverted if it releases more than the final charge's relaxation energy. Light's energies are vertical ones, between the level and that band's edge. They're given where they lie in the gap and both charges keep the carrier on the defect, and don't show that it glows. A width is at half height, for a Gaussian. It takes one vibration along the line for all those in the cell, and so is narrower than they would give wherever soft and stiff ones both take part. A cross-section is for direct capture by many phonons alone, into one final structure, and is the coefficient over √(3kT/m), with the density-of-states mass. It leaves out capture through excited or hydrogen-like states, other vibrations, Auger capture and light, so a real one can be far larger. The carrier is taken to be in its band, though many oxides trap holes by themselves. A host's atom between the sites, with an empty site beside it, has sometimes just swung aside by about 1 Å, with its bonds whole. A small v is a vacancy.", "notes_with_values_in_HSE06_unless_they_name_another_method": ["Some of these results are doubtful; see the notes after them."], "band_gap_eV": {"HSE06": 5.77, "DD-r²SCAN": 6.95, "HISS": 6.62, "r²SCAN": 4.99}, "level_above_valence_band_eV": {"HSE06": 4.94, "DD-r²SCAN": 5.67, "HISS": 5.66, "r²SCAN": 4.21}, "distance_between_the_minima_u½Å": {"HSE06": 1.97, "DD-r²SCAN": 1.98, "HISS": 1.8, "r²SCAN": 2.11}, "longest_move_of_an_atom_Å": {"HSE06": 0.19, "DD-r²SCAN": 0.2, "HISS": 0.21, "r²SCAN": 0.16}, "part_of_each_relaxation_energy_from_ions_beyond_the_cell_eV": 0.21, "states": [{"charge": 0, "net_spin_μB": 1, "structure_in_HSE06": "One Ti lies 0.41 Å from a 4-fold site of Si, with 5 N at 1.91 to 2.55 Å and 1 H at 2.31 Å. One H lies between the sites, with 1 N at 1.03 Å. Those two atoms are 2.31 Å apart.", "relaxation_energy_eV": {"HSE06": 1.15, "DD-r²SCAN": 1.19, "HISS": 1.0, "r²SCAN": 1.24}, "phonon_energy_meV": {"HSE06": 46, "DD-r²SCAN": 47, "HISS": 45, "r²SCAN": 47}, "Huang_Rhys_factor": {"HSE06": 22.0, "DD-r²SCAN": 23.0, "HISS": 19.0, "r²SCAN": 24.0}}, {"charge": -1, "net_spin_μB": 0, "structure_in_HSE06": "One Ti lies 0.58 Å from a 4-fold site of Si, with 5 N at 1.91 to 2.42 Å and 1 H at 2.30 Å. One H lies between the sites, with 1 N at 1.03 Å. Those two atoms are 2.30 Å apart.", "relaxation_energy_eV": {"HSE06": 0.84, "DD-r²SCAN": 0.92, "HISS": 0.79, "r²SCAN": 0.88}, "phonon_energy_meV": {"HSE06": 41, "DD-r²SCAN": 42, "HISS": 44, "r²SCAN": 40}, "Huang_Rhys_factor": {"HSE06": 17.0, "DD-r²SCAN": 18.0, "HISS": 15.0, "r²SCAN": 18.0}}], "electron_capture": {"reaction": "Ti_Si–H_i(0) + e⁻ → Ti_Si–H_i(-1)", "centre": "neutral", "energy_released_eV": {"HSE06": 0.82, "DD-r²SCAN": 1.28, "HISS": 0.97, "r²SCAN": 0.78}, "barrier_on_the_curves_eV": {"HSE06": 0.0, "DD-r²SCAN": 0.06, "HISS": 0.02, "r²SCAN": 0.0}, "Marcus's_barrier_eV": {"HSE06": 0.01, "DD-r²SCAN": 0.01, "HISS": 0.0, "r²SCAN": 0.02}, "emitted_light_eV": {"DD-r²SCAN": 0.36, "HISS": 0.18}, "absorbed_light_that_frees_the_carrier_eV": {"HSE06": 1.97, "DD-r²SCAN": 2.47, "HISS": 1.96, "r²SCAN": 2.02}, "direct_multiphonon_cross_section_at_300_K_cm²": {"HSE06": 1.2e-14, "DD-r²SCAN": 3.7e-15, "HISS": 7e-15, "r²SCAN": 1.2e-14}, "its_range_among_the_hybrids_in_decades": 0.5, "in_HSE06": {"coupling_eV_per_u½Å": 0.037, "coupling_taken_at": "Ti_Si–H_i(-1)", "Sommerfeld_factor_at_300_K": 1.0, "coefficient_at_300_K_cm³_per_s": 1.7e-07, "cross_section_cm²": {"150 K": 1.8e-14, "450 K": 9.2e-15}, "its_activation_energy_near_300_K_eV": -0.02}}, "hole_capture": {"reaction": "Ti_Si–H_i(-1) + h⁺ → Ti_Si–H_i(0)", "centre": "attractive", "energy_released_eV": {"HSE06": 4.94, "DD-r²SCAN": 5.67, "HISS": 5.66, "r²SCAN": 4.21}, "barrier_on_the_curves_eV": {"HSE06": "over 2.5", "DD-r²SCAN": "over 2.5", "HISS": "over 2.5"}, "Marcus's_barrier_eV": {"HSE06": "over 2.5", "DD-r²SCAN": "over 2.5", "HISS": "over 2.5", "r²SCAN": 2.34}, "emitted_light_eV": {"HSE06": 3.79, "DD-r²SCAN": 4.48, "HISS": 4.66, "r²SCAN": 2.97}, "its_width_at_0_K_eV": {"HSE06": 0.63, "DD-r²SCAN": 0.64, "HISS": 0.59, "r²SCAN": 0.64}, "absorbed_light_that_frees_the_carrier_eV": {"DD-r²SCAN": 6.59, "HISS": 6.44}, "doubts_on_the_cross_section": "In HSE06 the capture releases over three times its relaxation energy, where one vibration gives far too little, and other routes usually take over. An attractive centre often captures much faster through its hydrogen-like states.", "direct_multiphonon_cross_section_at_300_K_cm²": {"HSE06": "under 1e-24", "DD-r²SCAN": "under 1e-24", "HISS": "under 1e-24", "r²SCAN": "under 1e-24"}, "in_HSE06": {"coupling_eV_per_u½Å": 0.0036, "coupling_taken_at": "Ti_Si–H_i(0)", "Sommerfeld_factor_at_300_K": 21.0}}, "agreement_between_methods": {"the_level_lies": {"in the gap's upper half": "HSE06, DD-r²SCAN, HISS and r²SCAN"}, "the_lower_barrier_on_the_curves_is": {"the electron's": "HSE06, DD-r²SCAN, HISS and r²SCAN"}, "the_electron's_capture_is": {"not inverted": "HSE06 and r²SCAN", "inverted": "DD-r²SCAN and HISS"}, "the_hole's_capture_is": {"inverted": "HSE06, DD-r²SCAN, HISS and r²SCAN"}, "range_of_λ_among_the_hybrids_as_percent_of_its_mean": 17}, "atoms_in_HSE06": {"orbital_that_takes_the_carrier": "By Löwdin's projections at x = 0.5 and one k-point, which can make like atoms differ, it has 73% on Ti1 (mostly d), and 2% on the half of the atoms that is furthest from the defect.", "bonds_and_near_distances_that_change_most_Å_from_0_to_-1": ["N1–Ti1 2.185 → 2.345", "N5–Ti1 2.546 → 2.425", "Si3–N6 1.737 → 1.809", "N7–Si4 1.737 → 1.809", "N4–Ti1 1.912 → 1.972", "N3–Si5 1.671 → 1.644"], "columns": "atom | place at x = 0, in Å from the defect's middle | move to x = 1, in Å | moments at x = 0 and 1, in μB | Bader charges likewise", "nearest_atoms": ["Ti1 | 1.15 0.08 0.00 | 0.09 0.17 0.00 | 0.82 0.00 | 1.87 1.58", "H1 | -1.15 -0.08 0.00 | 0.11 0.00 0.00 | 0.01 0.00 | 0.39 0.38", "N1 | -0.73 -1.02 0.00 | 0.02 -0.03 0.00 | 0.01 0.00 | -1.94 -1.96", "N2 | 0.79 0.91 -1.69 | -0.09 -0.04 -0.04 | 0.01 0.00 | -2.23 -2.30", "N3 | 0.79 0.91 1.69 | -0.10 -0.04 0.04 | 0.01 0.00 | -2.23 -2.30", "N4 | 2.41 -1.35 0.00 | 0.00 0.02 0.00 | 0.03 0.00 | -2.22 -2.27", "Si1 | -1.42 -1.68 -1.51 | 0.01 0.00 0.01 | 0.00 0.00 | 3.18 3.19", "Si2 | -1.42 -1.68 1.51 | 0.01 0.00 -0.01 | 0.00 0.00 | 3.18 3.19", "N5 | 3.46 1.16 0.00 | 0.02 0.01 0.00 | 0.00 0.00 | -2.37 -2.38", "Si3 | 0.61 2.58 -1.51 | 0.04 -0.07 0.10 | 0.01 0.00 | 3.19 3.12", "Si4 | 0.61 2.58 1.51 | 0.04 -0.07 -0.10 | 0.01 0.00 | 3.19 3.12", "Si5 | 0.82 -0.14 2.99 | -0.02 -0.03 0.01 | 0.01 0.00 | 3.20 3.20", "N6 | -0.23 3.06 -2.95 | 0.02 0.00 0.04 | 0.00 0.00 | -2.39 -2.38", "N7 | -0.23 3.06 2.95 | 0.02 0.00 -0.04 | 0.00 0.00 | -2.39 -2.38"]}, "curves_in_HSE06": {"columns": "x | Q in u½Å | the cell's energy in eV above its own minimum, of Ti_Si–H_i(0) | of Ti_Si–H_i(-1). Brackets mark a point that the curve leaves out, as one charge's electrons are changing their state there or before it, and a dash one that wasn't obtained.", "points": ["-1.57 | -3.10 | 2.605 | (3.851)", "-1.16 | -2.29 | 1.405 | 2.635", "-0.77 | -1.52 | 0.606 | 1.753", "-0.38 | -0.75 | 0.145 | 1.110", "0.00 | 0.00 | 0.000 | 0.637", "0.25 | 0.49 | 0.061 | 0.381", "0.50 | 0.99 | 0.241 | 0.176", "0.75 | 1.48 | 0.535 | 0.046", "1.44 | 2.84 | 1.935 | 0.162", "1.84 | 3.62 | 3.144 | 0.628", "2.22 | 4.37 | 4.625 | 1.426", "2.59 | 5.11 | 6.445 | 2.625"]}, "host_crystal": {"primitive_cell_Å": ["0.0000 0.0000 -2.9061", "3.8027 -6.5865 0.0000", "-7.6055 0.0000 0.0000"], "supercell_matrix": [[0, 2, 1], [0, 1, -1], [-4, -1, 0]], "nearest_image_Å": 13.2, "means_over_directions_in_r²SCAN": {"optical_permittivity": 4.02, "static_permittivity": 7.75, "mean_longitudinal_optical_phonon_meV": 130}, "masses_of_one_band_and_valley_in_HSE06": {"electron": {"density_of_states": 0.71, "harmonic_mean": 0.47}, "hole": {"density_of_states": 1.0, "harmonic_mean": 0.96}}}, "notes_on_the_results": {"notes_with_values_in_HSE06_unless_they_name_another_method": ["This Ti_Si–H_i(-1) lies 1.94 eV above the lowest that was found at that charge, and so is metastable. The level between the two charges' lowest states is at 3.00 eV from the valence band's edge.", "At its own structure Ti_Si–H_i(-1) has a lower electronic state than the one whose values are given: by 0.05 eV in HSE06 (net spin 0 μB), 0.22 eV in DD-r²SCAN (net spin 2 μB) and 0.40 eV in HISS (net spin 2 μB).", "At the other charge's structure Ti_Si–H_i(-1) has a lower electronic state than the one whose values are given: by 0.61 eV in HSE06 (net spin 2 μB), 0.87 eV in DD-r²SCAN (net spin 2 μB), 0.75 eV in HISS (net spin 2 μB) and 0.57 eV in r²SCAN (net spin 2 μB)."]}, "run_times": ["HSE06 relaxation and search for lower electronic states in our DFT code, 4 runs (169 atoms): 18 to 176 s each on one H100.", "HSE06 in our DFT code: both charges' relaxations, the points of both curves, and the searches for lower electronic states (169 atoms): 308 s on one H100.", "HSE06 relaxation of the perfect supercell, and band edges in the primitive cell, in our DFT code (168 atoms): 27 s on one H200.", "HSE06 electron–phonon couplings with the band edges in our DFT code (169 atoms): 117 s on one H100.", "DD-r²SCAN in our DFT code: both charges' relaxations, the points of both curves, and the searches for lower electronic states (169 atoms): 221 s on one H100.", "DD-r²SCAN relaxation of the perfect supercell, and band edges in the primitive cell, in our DFT code (168 atoms): 17 s on one H200.", "HISS in our DFT code: both charges' relaxations, the points of both curves, and the searches for lower electronic states (169 atoms): 234 s on one H100.", "HISS relaxation of the perfect supercell, and band edges in the primitive cell, in our DFT code (168 atoms): 37 s on one H200.", "r²SCAN in our DFT code: both charges' relaxations, the points of both curves, and the searches for lower electronic states (169 atoms): 694 s on 32 vCPUs (Intel Xeon 6975P-C).", "r²SCAN relaxation of the perfect supercell, and band edges in the primitive cell, in our DFT code (168 atoms): 12 s on 32 vCPUs (AMD EPYC)."]}